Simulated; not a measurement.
{"formula": "CaAg2RuF8", "space_group": "P2/m", "property": "electronic permittivity and Born charges", "method": {"name": "HSE06 perturbation theory, with the ions held, on the structure from r²SCAN, in its magnetic order", "program": "dft", "known_error": "In our tests of HSE06 on 15 magnetic insulators, beside four in which it gave no value or didn't finish, the electronic permittivity was typically 6% from the measured one, and no crystal's mean error was much over 10%, except in two compounds of Eu, whose values were 20 and 51% too high, but no tested crystal had a moment on a 4d or 5d metal."}, "notes": ["The indices and the reflectance, at normal incidence, hold well below the gap and above the vibrations, and the polarisability is by Clausius and Mossotti's relation. A single permittivity is a mean over directions, and the single index and the reflectance follow from the mean electronic permittivity. The principal indices are listed lowest first, and the birefringence is their spread.", "Tensors have x along a and y in the plane of a and b, and a Born tensor is that of the atom at its site's listed position, with a row for each direction of the field. An element's sites are numbered in the structure's order.", "The remaining notes are on the crystal's structure and ground state.", "r²SCAN can choose the wrong magnetic order, or give one to a crystal that really has none."], "caution": "Some of these results are doubtful; see the notes after them.", "structure": {"cell": {"a": 4.362, "b": 7.057, "c": 5.662, "beta": 94.44}, "sites": [["Ag", "2i", 0, 0.2517, 0], ["Ca", "1g", 0.5, 0, 0.5], ["Ru", "1h", 0.5, 0.5, 0.5], ["F", "2m", 0.0698, 0, 0.2659], ["F", "2n", 0.1357, 0.5, 0.2971], ["F", "4o", 0.3849, 0.2872, 0.6996]], "relaxed_in": "r²SCAN", "starting_structure": "a calculated one from the Alexandria database"}, "values": {"electronic_permittivity": 2.81, "refractive_index": 1.68, "principal_refractive_indices": [1.599, 1.657, 1.772], "birefringence": 0.173, "reflectance_below_the_gap": 0.064, "electronic_polarisability_Å3_per_formula_unit": 15.6, "electronic_permittivity_tensor": [[2.72, 0, 0.26], [0, 2.75, 0], [0.26, 0, 2.98]], "born_charges_e": [{"site": "Ag", "mean": 1.36, "tensor": [[1.03, 0, -0.04], [0, 1.46, 0], [-0.11, 0, 1.59]]}, {"site": "Ca", "mean": 2.47, "tensor": [[2.44, 0, 0.3], [0, 2.95, 0], [0.36, 0, 2.01]]}, {"site": "Ru", "mean": 3.99, "tensor": [[4.11, 0, 0.79], [0, 3.87, 0], [1.15, 0, 3.99]]}, {"site": "F1", "mean": -1.27, "tensor": [[-1.09, 0, -0.21], [0, -1.49, 0], [-0.19, 0, -1.23]]}, {"site": "F2", "mean": -1.14, "tensor": [[-1.57, 0, -0.9], [0, -0.53, 0], [-0.89, 0, -1.33]]}, {"site": "F3", "mean": -1.09, "tensor": [[-0.82, -0.33, 0.3], [-0.2, -1.43, 0.41], [0.22, 0.57, -1.02]]}]}, "ground_state": {"method": "r²SCAN", "program": "dft", "energy_above_hull_meV_per_atom": 64, "magnetic_order": "antiferromagnetic"}, "notes_on_the_results": {"notes": ["Where the gap without exact exchange is narrow or closed, as it is here, HSE06's electronic permittivity can be far off.", "The structure's stability wasn't tested in HSE06. In r²SCAN a vibration at Γ is imaginary, at 71i cm⁻¹.", "The remaining notes are on the crystal's structure and ground state.", "The crystal's relaxation moved far from the starting structure.", "Without a U, the gap in r²SCAN of a compound with moments on an open d shell can be several times too narrow.", "The ground state leaves out spin–orbit coupling, which is strong on Ru, and can change or remove the moments, and with them the order and any gap."]}, "run_times": {"this_property": ["HSE06 single point (24 atoms, 24 k-points, spin-polarised): 40 s on 16 vCPUs (AMD EPYC).", "HSE06 DFPT permittivity and Born charges with their ground state (24 atoms, 24 k-points, spin-polarised): 53 min on 32 vCPUs (Intel Xeon).", "Together these used 29 vCPU-hours."]}}